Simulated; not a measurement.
{"series": "A radical breaks one of a surface atom's bonds (the surface: Si₀.₅Ge₀.₅(100)-(2×1), with one F on each dimer atom; the site: 4; the bond: to *GeF (a dimer bond); the atom's end groups: F; the atom's bonds to the solid: 3; the atom that the radical attacks: the reacting one)", "what_changes": "the etchant", "about": "These values are gathered from the members' own records, and the series may have further members that aren't given here. A pair of members is compared in the methods that have both. The methods disagree on it if two put it in opposite orders, each by more than any stated margin, and it's otherwise too close to tell if one is within that margin. Signs are counted likewise. A percentage is null where the mean size is within the margin. Agreement between methods doesn't show that they're right.", "quantities": [{"quantity": "the reaction energy, in eV", "methods_and_checks": ["Plane-wave PAW DFT on slabs in the DFT code, with no zero-point terms. A learned potential proposed the structures, r²SCAN+rVV10 converged them, and any other method is a single point on those. For five abstractions of H from silanes and germane by H or Br atoms in the gas, whose measured activation energies are 0.03 to 0.22 eV, r²SCAN+rVV10 and HSE06-D3(BJ) gave no barrier, and CCSD(T) on r²SCAN+rVV10's paths was 67% too low, so all missed our mark. The highest step of one atom's removal didn't predict the measured activation energies of eight whole etches of Si and SiO₂, and missed our mark. Three of those, all by halogens or their atoms, had a stage for which no path to a stable product was found, and the other five were off by 0.8 eV on average (about 80%). RPBE has no dispersion term, so can put a state that dispersion binds, as it does a large adsorbed molecule, far too high. The methods' agreement is therefore also counted without it. A value “on a cluster” is a hybrid's on the slab, corrected to the named method on a cluster that is cut from it, and so isn't independent of that hybrid's."], "members": [{"member": "F", "note": "Its own record lists a doubt. A search for the etchant's first reaction there has a record of its own.", "r²SCAN+rVV10": -4.49, "HSE06-D3(BJ)": -4.2, "rev-vdW-DF2": -4.59, "RPBE": -3.91, "ωB97M-V on a cluster": -4.42}, {"member": "H", "note": "Its own record lists a doubt. A search for the etchant's first reaction there has a record of its own.", "r²SCAN+rVV10": -1.86, "HSE06-D3(BJ)": -1.71, "rev-vdW-DF2": -1.95, "RPBE": -1.51, "ωB97M-V on a cluster": -1.87}], "agreement": {"margin": 0.03, "all methods but RPBE and ωB97M-V on a cluster": {"on_each_member's_sign": {"agree": 2, "disagree": 0}, "on_each_pair's_order": {"agree": 1, "disagree": 0}}, "all methods": {"on_each_member's_sign": {"agree": 2, "disagree": 0}, "on_each_pair's_order": {"agree": 1, "disagree": 0}}, "HSE06-D3(BJ) against r²SCAN+rVV10": {"on_each_member's_sign": {"agree": 2, "disagree": 0}, "on_each_pair's_order": {"agree": 1, "disagree": 0}, "mean_difference": 0.22, "mean_absolute_difference_as_percent_of_the_mean_size": 6.9, "mean_absolute_difference_in_changes_between_members_as_percent_of_their_mean_size": 5.3}, "rev-vdW-DF2 against r²SCAN+rVV10": {"on_each_member's_sign": {"agree": 2, "disagree": 0}, "on_each_pair's_order": {"agree": 1, "disagree": 0}, "mean_difference": -0.095, "mean_absolute_difference_as_percent_of_the_mean_size": 3.0, "mean_absolute_difference_in_changes_between_members_as_percent_of_their_mean_size": 0.4}, "RPBE against r²SCAN+rVV10": {"on_each_member's_sign": {"agree": 2, "disagree": 0}, "on_each_pair's_order": {"agree": 1, "disagree": 0}, "mean_difference": 0.465, "mean_absolute_difference_as_percent_of_the_mean_size": 14.6, "mean_absolute_difference_in_changes_between_members_as_percent_of_their_mean_size": 8.7}, "ωB97M-V on a cluster against r²SCAN+rVV10": {"on_each_member's_sign": {"agree": 2, "disagree": 0}, "on_each_pair's_order": {"agree": 1, "disagree": 0}, "mean_difference": 0.03, "mean_absolute_difference_as_percent_of_the_mean_size": 1.3, "mean_absolute_difference_in_changes_between_members_as_percent_of_their_mean_size": 3.0}}}]}